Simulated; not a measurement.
{"formula": "SrMo2O2(P2O7)2", "space_group": "P2_1/c", "property": "relaxed structure and formation energy", "method": {"name": "r²SCAN+U (U = 2.7 eV on Mo)", "program": "dft", "known_error": "On oxides and halides with a U in our tests, it missed measured formation enthalpies by 0.03 eV per atom and volumes by 1% on average. Its competing phases and elements may have used one too. Put on one zero, their energies agreed within 0.13 meV per atom in nine of ten, but about one magnetic run in fifty ended in another state."}, "notes": ["A learned potential took the relaxation's first steps, and DFT finished it. No distortion of lower symmetry was looked for, except any that an order of spins or orbitals brings, so the crystal may be unstable against one.", "The hull is built from a list of measured and predicted phases of these elements, in the same method. Most of those were relaxed by a learned potential and then loosely by DFT, which in a few left the potential's cell as it was.", "The energies of the metals with a U, and of O₂, F₂ and Cl₂, each have a shift that is fitted to measured formation enthalpies.", "A label such as P1 counts that element's sites, in the structure's order.", "The formation energy is relative to fcc Sr (ferromagnetic in r²SCAN, unlike the real metal; the moments lower that metal by about 8 meV per Sr atom), Mo's fitted energy, black P (measured enthalpies usually start from red P or else from white P, which lies higher) and O₂'s fitted energy.", "Our list of phases has no other structure of this formula, so none was compared.", "The gap in r²SCAN+U may be too narrow, but a U on Mo or W can also open a gap in a crystal that is really a metal.", "r²SCAN+U can choose the wrong magnetic order, or give one to a crystal that really has none.", "A U can give moments to a compound with one d electron that really has none, as it does the metal SrVO₃, and VO₂, whose ions really pair."], "caution": "Some of these results are doubtful; see the notes after them.", "structure": {"cell": {"a": 7.956, "b": 7.76, "c": 12.309, "beta": 129.27}, "sites": [["Sr", "2a", 0, 0, 0], ["Mo", "4e", 0.3909, 0.2187, 0.8373], ["P", "4e", 0.038, 0.615, 0.2138], ["P", "4e", 0.3456, 0.0981, 0.5638], ["O", "4e", 0.0823, 0.1506, 0.2284], ["O", "4e", 0.0988, 0.7308, 0.6743], ["O", "4e", 0.1372, 0.0048, 0.4312], ["O", "4e", 0.2206, 0.0124, 0.8118], ["O", "4e", 0.2773, 0.2046, 0.6349], ["O", "4e", 0.369, 0.6214, 0.585], ["O", "4e", 0.4289, 0.2202, 0.5106], ["O", "4e", 0.4953, 0.0406, 0.3385]], "relaxed_in": "r²SCAN+U (U = 2.7 eV on Mo)", "before_relaxation": {"source": "a calculated one from the Materials Project", "space_group": "P2_1/c", "cell": {"a": 8.044, "b": 7.87, "c": 12.482, "beta": 129.03}, "sites": [["Sr", "2a", 0, 0, 0], ["Mo", "4e", 0.3879, 0.2202, 0.836], ["P", "4e", 0.0368, 0.6152, 0.2118], ["P", "4e", 0.3453, 0.0986, 0.5634], ["O", "4e", 0.0831, 0.1496, 0.2299], ["O", "4e", 0.097, 0.731, 0.6729], ["O", "4e", 0.1374, 0.006, 0.4322], ["O", "4e", 0.2174, 0.0116, 0.8086], ["O", "4e", 0.279, 0.2055, 0.635], ["O", "4e", 0.3693, 0.6215, 0.5848], ["O", "4e", 0.428, 0.2201, 0.5104], ["O", "4e", 0.4975, 0.0397, 0.3401]]}}, "values": {"formation_energy_eV_per_atom": -2.482, "energy_above_hull_meV_per_atom": 0, "band_gap_eV": 2.7, "gap_is_direct": false, "least_direct_gap_eV": 2.71, "density_g_per_cm3": 3.72, "volume_Å3_per_atom": 12.79, "magnetic_order": "antiferromagnetic", "kind_of_order_is_decided_in_this_method": true, "net_moment_μB_per_formula_unit": 0.0, "dimensions_of_bonding": 3, "is_polar": false, "nearest_neighbours_Å": {"P–O": 1.48, "Mo–O": 1.68, "Sr–O": 2.51}, "neighbours": {"Sr": "8 O at 2.51 to 2.87 Å [distorted SrO₈ cube; 2 more O at 3.49 Å]", "Mo": "6 O (1 at 1.68 and 5 at 1.99 to 2.17 Å) [MoO₆ octahedron, uneven bonds, angles 79 to 99°]", "P1 and P2": "4 O at 1.48 to 1.65 Å", "O1 and O5": "1 P at 1.53 to 1.54 Å, 1 Mo at 2.05 to 2.17 Å (P–O–Mo 126 to 133°) and 1 Sr at 2.71 to 2.87 Å", "O2": "1 P at 1.48 Å and 1 Sr at 2.51 Å", "O3": "2 P at 1.59 and 1.65 Å (120° apart)", "O4, O7 and O8": "1 P at 1.51 to 1.52 Å and 1 Mo at 1.99 to 2.04 Å (P–O–Mo 142 to 149°)", "O6": "1 Mo at 1.68 Å and 1 Sr at 2.59 Å"}, "shortest_distances_of_other_pairs_Å": {"Sr–Mo": 3.92}, "lowest_mixture_of_other_formulas": [{"formula": "MoO(PO4)", "space_group": "P4/n", "share_of_atoms": 0.609, "formation_energy_eV_per_atom": -2.251, "structure_is_from": "the Materials Project"}, {"formula": "SrP2O6", "space_group": "P2_1/c", "share_of_atoms": 0.391, "formation_energy_eV_per_atom": -2.834, "structure_is_from": "the Materials Project"}], "energy_above_that_mixture_meV_per_atom": -3}, "notes_on_the_results": {"notes": ["Through its 8 O, Sr shares edges with 2 Mo, and corners with 2 Mo and 6 P. Through its 6 O, Mo shares an edge with 1 Sr, and corners with 1 Sr and 5 P. Through its 4 O, P1 shares corners with 2 Sr, 2 Mo and 1 P (P–O–P 120°). Through its 4 O, P2 shares corners with 1 Sr, 3 Mo and 1 P (P–O–P 120°).", "The relaxed crystal is itself among the listed phases, one from the Materials Project, and the Materials Project or the COD lists a sample in its space group.", "Occupations of the d shells' natural orbitals, out of 1 for each spin, with U = 2.7 eV on Mo: Mo, majority 0.97, 0.41, 0.37, 0.36, 0.31 and minority 0.38, 0.32, 0.31, 0.29, 0.16.", "The electrons with a U may settle in several states, and this is the lowest that a search found in this cell.", "The band gap is indirect, from a point near k = (0.22, 0, −0.52) to Γ. At their nearest, the two edges' k-points lie 0.26 Å⁻¹ apart. The least direct gap lies at a point near k = (0.08, 0, −0.42). Here k is in the reciprocal axes of the conventional cell."]}, "run_times": {"relaxation_and_ground_state": ["The learned potential PET-MAD, first guess at the structure, which DFT may not use (46 atoms): 15 s on 4 vCPUs (AMD EPYC).", "r²SCAN+U single point, 20 runs: from 9 s (46 atoms, 3×3×3 k-mesh, light settings) to 1.9 min (46 atoms, 72 k-points, spin-polarised) on 16 vCPUs (AMD EPYC), summing to 10 min.", "r²SCAN+U single point, 2 runs (46 atoms, 8 k-points, spin-polarised, light settings): 30 to 32 s each on 4 vCPUs (AMD EPYC).", "r²SCAN+U search for the lowest filling of the orbitals, 2 runs (46 atoms, 4 k-points, spin-polarised, light settings): 34 s to 2.7 min each on 4 vCPUs (AMD EPYC).", "r²SCAN+U relaxation (46 atoms, 3×3×3 k-mesh, spin-polarised, 8 steps): 38 s on 16 vCPUs (AMD EPYC).", "r²SCAN+U single point with band energies, 2 runs (46 atoms, 72 k-points, spin-polarised): 1.9 min (bands at 54 k-points) and 2.0 min (bands at 37 k-points) on 16 vCPUs (AMD EPYC).", "Together these used 4.2 vCPU-hours."]}}